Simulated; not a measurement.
{"formula": "La3Ir4Al7", "space_group": "C2/m", "property": "plasma frequency and Fermi velocity", "method": {"name": "r²SCAN", "program": "The DFT code and BoltzTraP2 26.3.1", "known_error": "In our tests on 28 metals, its plasma frequencies missed the measured ones by 13% in the median and were mostly too high, most of all in the magnets Fe and FeSn, at 1.7 and 2.6 times the measured."}, "notes": ["BoltzTraP2 interpolated the bands from 1566 irreducible k-points. The sums over the Fermi surface are at 300 K, without spin–orbit coupling. The plasma frequency is Drude's, unscreened. All electrons are taken to have one mean free path λ, which isn't calculated. Correlations that make electrons heavier are left out."], "values": {"plasma_frequency_eV": 3.28, "rms_fermi_velocity_1e5_m_per_s": 3.98, "resistivity_times_mean_free_path_1e-16_ohm_m2": 19.5, "lowest_plasma_frequency_eV": 2.12, "highest_plasma_frequency_eV": 4.47, "resistivity_times_mean_free_path_along_best_axis_1e-16_ohm_m2": 11.4, "resistivity_times_mean_free_path_along_worst_axis_1e-16_ohm_m2": 40.0}, "structure": {"cell": {"a": 15.789, "b": 4.29, "c": 9.718, "beta": 125.15}, "sites": [["La", "2a", 0, 0, 0], ["La", "4i", 0.3067, 0, 0.2981], ["Ir", "4i", 0.1098, 0, 0.8324], ["Ir", "4i", 0.3385, 0, 0.7143], ["Al", "2c", 0, 0, 0.5], ["Al", "4i", 0.1594, 0, 0.424], ["Al", "4i", 0.3172, 0, 0.9808], ["Al", "4i", 0.494, 0, 0.7078]], "relaxed_in": "r²SCAN", "starting_structure": "a calculated one from the Alexandria database"}, "ground_state": {"method": "r²SCAN", "program": "dft", "energy_above_hull_meV_per_atom": 79, "magnetic_order": "none"}, "notes_on_the_results": {"notes": ["The plasma frequency is 4.47 eV along b, 2.81 at 6° from a and 2.12 at 6° from the normal to the ab plane, with a root mean square of 3.28. On their own k-mesh, these sums have 0.50 states per eV and atom at the Fermi level.", "The resistivity times λ is 11.4 × 10⁻¹⁶ Ω m² along b, 24.6 at 9° from a and 40.0 at 9° from the normal to the ab plane, with a harmonic mean of 19.5."]}, "run_times": {"this_property": ["r²SCAN single point with band energies, 8 runs (14 atoms, 160 k-points): from 16 s (bands at 85 k-points) to 38 s (bands at 783 k-points) on 16 vCPUs (AMD EPYC), summing to 3.4 min.", "BoltzTraP2, band interpolation and Boltzmann transport, 4 runs (14 atoms, 9 bands): from 5 s (85 irreducible k-points) to 14 s (1,566 irreducible k-points) on 4 vCPUs (AMD EPYC), summing to 30 s.", "Together these used 56 vCPU-minutes."]}}